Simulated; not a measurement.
{"formula": "Ti7In3", "space_group": "C2/m", "property": "Bader charges", "method": {"name": "r²SCAN, with Bader's analysis of the density", "program": "our DFT code", "known_error": "In our tests on over 100 crystals, our DFT code's and VASP's mean charges of an element differed by 0.01 e in the median, and by about 0.3 e at most, in perchlorates, where our DFT code's match a calculation with all the electrons."}, "notes": ["Sites are numbered by element in the order of the structure's list, and are given only where an element's atoms differ by 0.05 e or more.", "A Bader charge is not an oxidation state: in a salt it's usually smaller, and in an alloy it also counts how the atoms share the space.", "Our own script averages the atoms' charges, and gives any maximum of the density on a bond between two like atoms of a non-metal or metalloid to those atoms.", "Electrons between the atoms, as in an electride, count as an atom's unless the density has a maximum there.", "The remaining notes are on the crystal's structure and ground state.", "r²SCAN can give a metal moments that are too large, or that the real one lacks, and can choose the wrong order."], "structure": {"cell": {"a": 15.032, "b": 4.185, "c": 5.966, "beta": 99.29}, "sites": [["Ti", "2a", 0, 0, 0], ["Ti", "4i", 0.2023, 0, 0.587], ["Ti", "4i", 0.3994, 0, 0.214], ["Ti", "4i", 0.4105, 0, 0.7195], ["In", "2c", 0, 0, 0.5], ["In", "4i", 0.197, 0, 0.1023]], "relaxed_in": "r²SCAN", "starting_structure": "a calculated one from the Alexandria database"}, "values": {"mean_charges_e": {"Ti": 0.57, "In": -1.33}, "charges_of_unlike_sites_e": {"Ti1": 0.55, "Ti2": 0.58, "Ti3": 0.6, "Ti4": 0.54, "In1": -1.55, "In2": -1.22}, "mean_basin_volumes_Å3": {"Ti": 15.1, "In": 26.4}}, "ground_state": {"method": "r²SCAN", "program": "our DFT code", "energy_above_hull_meV_per_atom": 30, "magnetic_order": "antiferromagnetic"}, "run_times": {"this_property": ["Our DFT code, r²SCAN single point with Bader charges (20 atoms, 288 k-points, spin-polarised): 1.9 min on 16 vCPUs (AMD EPYC)."]}}